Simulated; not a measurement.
{"formula": "ScZr4", "space_group": "I4/m", "property": "Bader charges", "method": {"name": "r²SCAN, with Bader's analysis of the density", "program": "our DFT code", "known_error": "In our tests on over 100 crystals, our DFT code's and VASP's mean charges of an element differed by 0.01 e in the median, and by about 0.3 e at most, in perchlorates, where our DFT code's match a calculation with all the electrons."}, "notes": ["A Bader charge is not an oxidation state: in a salt it's usually smaller, and in an alloy it also counts how the atoms share the space.", "Our own script averages the atoms' charges, and gives any maximum of the density on a bond between two like atoms of a non-metal or metalloid to those atoms.", "Electrons between the atoms, as in an electride, count as an atom's unless the density has a maximum there."], "values": {"mean_charges_e": {"Sc": 1.16, "Zr": -0.28}, "mean_basin_volumes_Å3": {"Sc": 13.7, "Zr": 25.8}, "electrons_outside_the_atoms_per_formula_unit": 0.03}, "structure": {"cell": {"a": 7.202, "c": 4.509}, "sites": [["Sc", "2a", 0, 0, 0], ["Zr", "8h", 0.1999, 0.4001, 0]], "relaxed_in": "r²SCAN", "starting_structure": "a calculated one from the Alexandria database"}, "ground_state": {"method": "r²SCAN", "program": "our DFT code", "energy_above_hull_meV_per_atom": 82, "magnetic_order": "none"}, "notes_on_the_results": {"notes": ["The density has maxima away from the nuclei, whose 0.03 electrons per formula unit belong to no atom.", "The remaining notes are on the crystal's structure and ground state.", "Another structure of this formula, one from Alexandria in space group Imma, lies 31 meV per atom below the crystal."]}, "run_times": {"this_property": ["Our DFT code, r²SCAN single point with Bader charges (5 atoms, 768 k-points): 18 s on 4 vCPUs (Intel Xeon)."]}}